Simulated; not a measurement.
{"formula": "Ba2H3F", "space_group": "Pmc2_1", "property": "orbital make-up of the electronic states", "method": {"name": "r²SCAN, with Löwdin's projections of the states", "program": "our DFT code", "known_error": "In our tests on 61 crystals, our DFT code and VASP agreed within 0.05 eV on a centre and 1 point on a share nine times in ten, but another choice of orbitals often changes a share by 10 to 60% of itself, and typically moves a centre by 0.1 eV, or by 0.3 for an early metal's d and 0.7 for a metal's p."}, "notes": ["Our DFT code projects the states on free atoms' orbitals, made orthogonal by Löwdin's method, and our own script averages over energy, so counts and shares are approximate.", "A shell's centre is the mean energy of the middle 80% of its filled states, over all its element's atoms, and its marks are the means around their 10% and 90% points. Its count includes its share of the bonds, so a formally empty shell has one too.", "What a shell has below the lowest energy that is counted, as in the 2s bands of N, O and F, is left out, so its count can be short.", "Energies are from the valence-band top, and states are counted down to −12 eV, or −17 for Ba 5p. A shell may have gaps between its marks, so its centre is a mean and needn't be a level. Weight in a distant band can pull a mark far out, and the centre too.", "The shares of the highest filled and the lowest empty state are means over any states that are degenerate with them. Those within 0.3 eV can differ, since a flatter band nearby can outweigh that state.", "The rest of the states lies in shells that aren't named, such as most elements' outer s, or in no orbital, as between the atoms. Most metals' empty p shells aren't projected on, so their neighbours' counts and shares take in part of that weight.", "The empty d shell of Ba is projected on for the shares, and not for the counts.", "The d shell of Ba is wide enough to take in part of the neighbours' states, so its weight in the filled states can be too high.", "These states are calculated without spin–orbit coupling, which would split Ba 5p.", "The remaining notes are on the crystal's structure and ground state.", "The gap in r²SCAN is typically 20 to 30% too narrow, by our tests."], "values": {"filled_shells": {"Ba 5p": {"electrons_per_atom": 6.0, "centre_eV": -11.24, "lower_mark_eV": -11.7, "upper_mark_eV": -10.7}, "H 1s": {"electrons_per_atom": 1.7, "centre_eV": -0.64, "lower_mark_eV": -2.6, "upper_mark_eV": -0.2}, "F 2p": {"electrons_per_atom": 5.8, "centre_eV": -3.66, "lower_mark_eV": -3.9, "upper_mark_eV": -3.5}}, "shares_within_0.3_eV_of_the_valence_band_top_percent": {"H 1s": 67, "Ba 5d": 24, "F 2p": 1, "the rest": 8}, "shares_within_0.3_eV_of_the_conduction_band_bottom_percent": {"Ba 5d": 88, "F 2p": 2, "H 1s": 2, "the rest": 8}, "shares_of_the_highest_filled_state_percent": {"H 1s": 67, "Ba 5d": 28, "F 2p": 1, "the rest": 5}, "shares_of_the_lowest_empty_state_percent": {"Ba 5d": 94, "H 1s": 1, "F 2p": 1, "the rest": 5}}, "structure": {"cell": {"a": 4.058, "b": 7.889, "c": 6.715}, "sites": [["Ba", "2a", 0, 0.1286, 0], ["Ba", "2b", 0.5, 0.3647, 0.4908], ["H", "2a", 0, 0.1828, 0.3846], ["H", "2a", 0, 0.4256, 0.7796], ["H", "2b", 0.5, 0.318, 0.1013], ["F", "2b", 0.5, 0.0768, 0.7117]], "relaxed_in": "r²SCAN", "starting_structure": "a calculated one from the Alexandria database"}, "ground_state": {"method": "r²SCAN", "program": "our DFT code", "energy_above_hull_meV_per_atom": 19, "magnetic_order": "none"}, "notes_on_the_results": {"notes": ["The highest energy at which Ba 5p holds most of the states is −10.80 eV, and the next band begins 6.75 eV above that."]}, "run_times": {"this_property": ["Our DFT code, r²SCAN single point with density of states, 2 runs (12 atoms, 96 k-points, 882-point k-mesh for the density of states): 38 to 49 s each on 16 vCPUs (Intel Xeon).", "Of these, the runs added for the analysis of the shells (methods run: r²SCAN) used 13 vCPU-minutes.", "Of these, the runs added for the analysis of the band edges (methods run: r²SCAN) used 10 vCPU-minutes.", "A calculation may also rest on runs that weren't added for it."]}}